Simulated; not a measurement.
{"formula": "Ca3ZrSi2O9", "space_group": "P2_1/c", "property": "phonon spectrum", "method": {"name": "harmonic phonons by finite displacements in r²SCAN", "program": "The DFT code for the forces and phonopy 4.13 for the interpolation, with our own scripts for the force constants and sums", "known_error": "In our tests of r²SCAN on insulators without moments, the highest optical frequency at Γ, without any longitudinal shift, was typically 1.3% from the measured one (91 crystals) and the entropy at 298 K 1.2% (62), with nine in ten within about 6 and 4%, but one soft polar mode was 30% too low."}, "notes": ["The force constants are from frozen waves at 8 distinct wavevectors, on a superlattice that is at least 14 Å across.", "The LO–TO splitting is from Born charges and ε∞ found by perturbation theory with r²SCAN.", "The optical frequencies at Γ are without the shift of the longitudinal modes.", "The sums over the modes are given whether or not the crystal survives to each temperature, and leave out anharmonicity and thermal expansion.", "An instability between the calculated wavevectors could be missed, as could a weak one to a uniform strain.", "The Debye temperature is that of a Debye spectrum with the same mean frequency, and can lie far from the usual one, which rests on the sound waves.", "The dispersion's lines are in the reciprocal axes of the conventional cell, and run from Γ up to the wave that doubles the primitive cell. A point with * is interpolated, which is least sure for the lowest branches, and can make a real mode imaginary. At ζ = 0 the longitudinal modes have their shift for that direction. Only the lowest and the highest modes are listed, and … stands for the rest.", "Wavevectors q are in the reciprocal axes of the conventional cell.", "The remaining notes are on the crystal's structure and ground state.", "The gap in r²SCAN is typically 20 to 30% too narrow, by our tests."], "values": {"has_imaginary_modes": false, "highest_frequency_cm-1": 1090, "optical_frequencies_at_gamma_cm-1": [83, 86, 92, 93, 94, 96, 98, 98, 104, 107, 120, 123, 124, 125, 128, 129, 133, 138, 138, 141, 143, 145, 147, 148, 149, 154, 154, 164, 164, 167, 169, 173, 175, 176, 176, 179, 180, 186, 192, 192, 197, 198, 198, 199, 201, 210, 211, 212, 216, 229, 230, 231, 231, 238, 238, 238, 242, 249, 251, 252, 252, 259, 261, 261, 265, 267, 273, 273, 277, 279, 281, 284, 288, 290, 290, 293, 296, 297, 301, 303, 310, 320, 320, 321, 325, 325, 331, 341, 342, 342, 348, 354, 354, 357, 360, 361, 361, 372, 375, 375, 376, 388, 395, 400, 403, 404, 405, 408, 417, 426, 428, 430, 440, 442, 454, 454, 456, 460, 471, 475, 478, 482, 488, 489, 492, 499, 500, 512, 514, 514, 517, 530, 536, 541, 549, 550, 565, 569, 570, 570, 571, 619, 620, 624, 628, 659, 665, 667, 669, 852, 854, 856, 858, 918, 918, 921, 922, 946, 946, 950, 957, 958, 969, 973, 979, 983, 984, 985, 1014, 1029, 1031, 1035, 1036, 1036, 1040, 1040, 1048], "highest_longitudinal_frequency_at_gamma_cm-1": 1090, "frequencies_at_zone_boundary_cm-1": {"q = (1/2, 0, 0)": [55, 66, 68, 80, 85, 88, 88, 99, 101, 102, 105, 111, 116, 120, 120, 130, 131, 138, 139, 139, 142, 142, 145, 149, 150, 151, 153, 154, 155, 156, 161, 163, 164, 173, 173, 175, 176, 181, 182, 183, 187, 187, 194, 197, 198, 199, 199, 210, 213, 214, 216, 219, 220, 228, 229, 230, 230, 233, 235, 241, 243, 244, 246, 247, 251, 257, 258, 264, 265, 269, 275, 276, 279, 287, 287, 289, 292, 293, 293, 294, 298, 302, 307, 308, 316, 320, 321, 322, 329, 334, 335, 341, 341, 348, 353, 353, 357, 362, 367, 371, 371, 374, 375, 389, 389, 390, 391, 396, 400, 403, 404, 415, 420, 421, 422, 438, 439, 440, 456, 457, 478, 480, 480, 491, 504, 506, 508, 513, 514, 518, 519, 520, 524, 526, 531, 541, 552, 561, 562, 569, 570, 577, 578, 585, 612, 615, 621, 626, 644, 650, 654, 665, 849, 859, 872, 897, 913, 918, 920, 921, 946, 947, 955, 956, 959, 971, 983, 992, 998, 1003, 1004, 1007, 1010, 1014, 1021, 1023, 1036, 1046, 1049, 1063], "q = (0, 0, 1/2)": [62, 62, 62, 62, 82, 82, 95, 95, 99, 99, 102, 102, 112, 112, 120, 120, 129, 129, 130, 130, 133, 133, 139, 139, 149, 149, 153, 153, 158, 158, 163, 163, 171, 171, 173, 173, 177, 177, 180, 180, 184, 184, 192, 192, 193, 193, 200, 200, 209, 209, 215, 215, 227, 227, 232, 232, 240, 240, 244, 244, 248, 248, 253, 253, 259, 259, 263, 263, 272, 272, 277, 277, 282, 282, 288, 288, 292, 292, 296, 296, 302, 302, 312, 312, 320, 320, 326, 326, 332, 332, 340, 340, 344, 344, 359, 359, 360, 360, 361, 361, 370, 370, 385, 385, 392, 392, 406, 406, 409, 409, 423, 423, 427, 427, 430, 430, 453, 453, 457, 457, 462, 462, 475, 475, 488, 488, 494, 494, 499, 499, 514, 514, 518, 518, 536, 536, 551, 551, 558, 558, 571, 571, 578, 578, 620, 620, 632, 632, 662, 662, 668, 668, 854, 854, 856, 856, 918, 918, 922, 922, 946, 946, 955, 955, 969, 969, 978, 978, 982, 982, 1005, 1005, 1027, 1027, 1034, 1034, 1035, 1035, 1077, 1077], "q = (0, 1/2, 0)": [62, 62, 65, 65, 76, 76, 91, 91, 104, 104, 114, 114, 121, 121, 128, 128, 132, 132, 136, 136, 142, 142, 144, 144, 145, 145, 148, 148, 151, 151, 161, 161, 169, 169, 170, 170, 174, 174, 181, 181, 184, 184, 190, 190, 199, 199, 210, 210, 216, 216, 221, 221, 223, 223, 230, 230, 231, 231, 233, 233, 247, 247, 253, 253, 261, 261, 268, 268, 271, 271, 274, 274, 279, 279, 282, 282, 290, 290, 297, 297, 301, 301, 310, 310, 312, 312, 326, 326, 340, 340, 345, 345, 348, 348, 351, 351, 359, 359, 365, 365, 370, 370, 382, 382, 394, 394, 396, 396, 409, 409, 414, 414, 436, 436, 440, 440, 447, 447, 458, 458, 467, 467, 477, 477, 486, 486, 493, 493, 512, 512, 513, 513, 516, 516, 537, 537, 549, 549, 554, 554, 565, 565, 578, 578, 620, 620, 627, 627, 661, 661, 669, 669, 853, 853, 857, 857, 917, 917, 924, 924, 953, 953, 956, 956, 965, 965, 979, 979, 985, 985, 1021, 1021, 1031, 1031, 1034, 1034, 1036, 1036, 1051, 1051], "q = (0, 1/2, 1/2)": [65, 65, 78, 78, 86, 86, 98, 98, 99, 99, 112, 112, 120, 120, 124, 124, 131, 131, 133, 133, 135, 135, 142, 142, 147, 147, 150, 150, 154, 154, 161, 161, 172, 172, 174, 174, 175, 175, 180, 180, 186, 186, 189, 189, 198, 198, 204, 204, 211, 211, 212, 212, 225, 225, 228, 228, 233, 233, 244, 244, 245, 245, 250, 250, 253, 253, 265, 265, 268, 268, 275, 275, 280, 280, 289, 289, 290, 290, 299, 299, 304, 304, 315, 315, 318, 318, 323, 323, 337, 337, 347, 347, 351, 351, 352, 352, 360, 360, 363, 363, 375, 375, 382, 382, 394, 394, 395, 395, 402, 402, 418, 418, 429, 429, 430, 430, 450, 450, 458, 458, 467, 467, 478, 478, 489, 489, 493, 493, 507, 507, 513, 513, 517, 517, 538, 538, 549, 549, 554, 554, 570, 570, 577, 577, 622, 622, 628, 628, 664, 664, 666, 666, 855, 855, 856, 856, 916, 916, 924, 924, 954, 954, 955, 955, 974, 974, 978, 978, 980, 980, 1006, 1006, 1023, 1023, 1034, 1034, 1036, 1036, 1072, 1072], "q = (1/2, 1/2, 0)": [68, 68, 75, 75, 82, 82, 100, 100, 106, 106, 113, 113, 120, 120, 130, 130, 131, 131, 135, 135, 143, 143, 145, 145, 153, 153, 154, 154, 161, 161, 165, 165, 172, 172, 178, 178, 182, 182, 186, 186, 188, 188, 195, 195, 198, 198, 202, 202, 208, 208, 213, 213, 217, 217, 225, 225, 233, 233, 236, 236, 242, 242, 245, 245, 254, 254, 261, 261, 266, 266, 276, 276, 281, 281, 286, 286, 293, 293, 299, 299, 302, 302, 310, 310, 314, 314, 323, 323, 331, 331, 337, 337, 346, 346, 354, 354, 363, 363, 367, 367, 370, 370, 378, 378, 395, 395, 396, 396, 402, 402, 409, 409, 417, 417, 432, 432, 442, 442, 457, 457, 480, 480, 486, 486, 505, 505, 509, 509, 514, 514, 521, 521, 525, 525, 538, 538, 551, 551, 568, 568, 572, 572, 585, 585, 615, 615, 621, 621, 646, 646, 658, 658, 857, 857, 866, 866, 920, 920, 922, 922, 955, 955, 958, 958, 968, 968, 987, 987, 997, 997, 1006, 1006, 1013, 1013, 1022, 1022, 1040, 1040, 1055, 1055], "q = (1/2, 0, 1/2)": [69, 69, 74, 74, 92, 92, 94, 94, 99, 99, 105, 105, 106, 106, 113, 113, 132, 132, 137, 137, 143, 143, 148, 148, 155, 155, 155, 155, 163, 163, 168, 168, 171, 171, 178, 178, 182, 182, 183, 183, 187, 187, 198, 198, 200, 200, 208, 208, 210, 210, 214, 214, 225, 225, 229, 229, 233, 233, 237, 237, 243, 243, 247, 247, 251, 251, 260, 260, 268, 268, 273, 273, 279, 279, 284, 284, 286, 286, 294, 294, 304, 304, 312, 312, 316, 316, 326, 326, 332, 332, 340, 340, 345, 345, 351, 351, 356, 356, 366, 366, 370, 370, 382, 382, 394, 394, 397, 397, 401, 401, 413, 413, 416, 416, 433, 433, 441, 441, 456, 456, 480, 480, 482, 482, 504, 504, 508, 508, 512, 512, 523, 523, 527, 527, 541, 541, 556, 556, 561, 561, 575, 575, 580, 580, 614, 614, 623, 623, 647, 647, 658, 658, 853, 853, 882, 882, 915, 915, 919, 919, 947, 947, 957, 957, 973, 973, 987, 987, 995, 995, 999, 999, 1014, 1014, 1026, 1026, 1044, 1044, 1057, 1057], "q = (1/2, 1/2, 1/2)": [73, 73, 73, 73, 90, 90, 105, 105, 106, 106, 111, 111, 116, 116, 126, 126, 127, 127, 135, 135, 136, 136, 141, 141, 154, 154, 154, 154, 164, 164, 165, 165, 173, 173, 178, 178, 182, 182, 185, 185, 194, 194, 198, 198, 202, 202, 206, 206, 212, 212, 213, 213, 215, 215, 229, 229, 230, 230, 239, 239, 240, 240, 248, 248, 254, 254, 254, 254, 265, 265, 270, 270, 278, 278, 283, 283, 285, 285, 299, 299, 308, 308, 311, 311, 314, 314, 320, 320, 333, 333, 347, 347, 352, 352, 352, 352, 360, 360, 364, 364, 366, 366, 382, 382, 390, 390, 392, 392, 407, 407, 411, 411, 424, 424, 428, 428, 440, 440, 455, 455, 479, 479, 483, 483, 506, 506, 506, 506, 514, 514, 518, 518, 535, 535, 541, 541, 553, 553, 559, 559, 578, 578, 579, 579, 617, 617, 619, 619, 647, 647, 656, 656, 860, 860, 863, 863, 918, 918, 922, 922, 957, 957, 959, 959, 973, 973, 980, 980, 996, 996, 998, 998, 1016, 1016, 1024, 1024, 1049, 1049, 1051, 1051]}, "dispersion_cm-1": {"(ζ, 0, 0)": {"ζ = 0": [0, 0, 0, 83, 86, 92, 94, 95, 98, 98, 104, 107, 107, 120, 123, 124, 125, 128, "…", 1036, 1040, 1040, 1046, 1062], "ζ = 1/4*": [44, 46, 72, 80, 82, 88, 91, 91, 93, 101, 106, 106, 113, 120, 123, "…", 1033, 1033, 1044, 1048, 1062], "ζ = 1/2": [55, 66, 68, 80, 85, 88, 88, 99, 101, 102, 105, 111, 116, 120, 120, "…", 1023, 1035, 1046, 1049, 1063]}, "(0, ζ, 0)": {"ζ = 0": [0, 0, 0, 84, 86, 92, 93, 94, 96, 98, 100, 106, 107, 120, 123, 124, 125, "…", 1036, 1036, 1040, 1048, 1049], "ζ = 1/4*": [33, 34, 52, 80, 85, 89, 91, 91, 100, 100, 103, 109, 110, 122, 124, "…", 1035, 1036, 1037, 1050, 1050], "ζ = 1/2": [62, 62, 65, 65, 76, 76, 91, 91, 104, 104, 114, 114, 121, 121, 128, 128, 132, 132, 136, 136, 142, 142, 144, 144, 145, 145, 148, 148, 151, 151, "…", 1021, 1021, 1031, 1031, 1034, 1034, 1036, 1036, 1051, 1051]}, "(0, 0, ζ)": {"ζ = 0": [0, 0, 0, 83, 86, 92, 93, 94, 97, 98, 98, 104, 107, 120, 123, 124, 125, "…", 1036, 1036, 1040, 1040, 1090], "ζ = 1/4*": [33, 33, 58, 79, 84, 86, 88, 93, 96, 98, 100, 106, 107, 113, 117, "…", 1035, 1035, 1037, 1060, 1087], "ζ = 1/2": [61, 61, 62, 62, 82, 82, 95, 95, 99, 99, 103, 103, 112, 112, 120, 120, 129, 129, 130, 130, 133, 133, 139, 139, 149, 149, 153, 153, 158, 158, "…", 1005, 1005, 1027, 1027, 1034, 1034, 1035, 1035, 1077, 1077]}}, "density_of_states": {"bin_width_cm-1": 100, "percent_of_modes": [5, 20, 19, 15, 10, 10, 4, 0, 2, 8, 5]}, "mean_frequency_cm-1": 415, "mean_frequency_by_element_cm-1": {"Ca": 214, "Zr": 223, "Si": 597, "O": 463}, "debye_temperature_of_the_mean_frequency_K": 797, "widest_gap_cm-1": 180, "branch_groups": [{"branches": 144, "range_cm-1": [0, 590], "kinetic_energy_percent": {"O": 58, "Ca": 25}}, {"branches": 8, "range_cm-1": [612, 669], "kinetic_energy_percent": {"O": 68, "Si": 29}}, {"branches": 4, "range_cm-1": [849, 897], "kinetic_energy_percent": {"O": 85, "Si": 14}}, {"branches": 4, "range_cm-1": [913, 930], "kinetic_energy_percent": {"O": 75, "Si": 24}}, {"branches": 20, "range_cm-1": [945, 1090], "kinetic_energy_percent": {"O": 64, "Si": 35}}], "zero_point_energy_meV_per_atom": 77.2, "vibrational_free_energy_meV_per_atom": {"50 K": 77, "100 K": 76, "200 K": 68, "298 K": 53, "600 K": -27, "1000 K": -187}, "vibrational_entropy_J_per_K_mol_atoms": {"50 K": 0.9, "100 K": 4.1, "200 K": 11.5, "298 K": 17.9, "600 K": 32.2, "1000 K": 44.0}, "isochoric_heat_capacity_J_per_K_mol_atoms": {"50 K": 2.4, "100 K": 7.3, "200 K": 14.2, "298 K": 17.9, "600 K": 22.4, "1000 K": 23.9}, "isochoric_specific_heat_at_298_K_J_per_g_K": 0.652, "mean_on_site_force_constant_N_per_m": {"Ca": 127, "Zr": 368, "Si": 763, "O": 273}, "rms_displacement_along_one_axis_at_298_K_Å": {"Ca": 0.085, "Zr": 0.066, "Si": 0.067, "O": 0.095}, "rms_displacement_along_one_axis_at_0_K_Å": {"Ca": 0.048, "Zr": 0.034, "Si": 0.041, "O": 0.059}, "rms_displacement_by_axis_at_298_K_Å": {"Ca": {"a": 0.082, "b": 0.091, "c": 0.082}, "Zr": {"a": 0.062, "b": 0.072, "c": 0.064}, "Si": {"a": 0.065, "b": 0.068, "c": 0.067}, "O": {"a": 0.094, "b": 0.102, "c": 0.089}}}, "structure": {"cell": {"a": 7.374, "b": 10.181, "c": 10.425, "beta": 91.09}, "sites": [["Ca", "4e", 0.1183, 0.1721, 0.0883], ["Ca", "4e", 0.3646, 0.0788, 0.3871], ["Ca", "4e", 0.3732, 0.6955, 0.4003], ["Zr", "4e", 0.1228, 0.5643, 0.1149], ["Si", "4e", 0.1674, 0.6234, 0.6833], ["Si", "4e", 0.4017, 0.1352, 0.809], ["O", "4e", 0.0856, 0.0047, 0.2532], ["O", "4e", 0.095, 0.111, 0.511], ["O", "4e", 0.1063, 0.7363, 0.2436], ["O", "4e", 0.1418, 0.6191, 0.5308], ["O", "4e", 0.3061, 0.5002, 0.2631], ["O", "4e", 0.3425, 0.6083, 0.0154], ["O", "4e", 0.3557, 0.235, 0.2246], ["O", "4e", 0.3792, 0.1679, 0.9585], ["O", "4e", 0.3834, 0.6063, 0.7265]], "relaxed_in": "r²SCAN", "starting_structure": "a measured one from the Crystallography Open Database"}, "ground_state": {"method": "r²SCAN", "program": "dft", "energy_above_hull_meV_per_atom": 0, "magnetic_order": "none"}, "notes_on_the_results": {"notes": ["The zone's boundary is listed only where a wave doubles the cell. The softest mode there has 76% of its kinetic energy on O and 21% on Ca. O moves furthest."]}, "run_times": {"this_property": ["r²SCAN single point, 411 runs: from 11 s (60 atoms, 16 k-points) to 1.8 min (120 atoms, 8 k-points) on 16 vCPUs, summing to 4.6 h.", "r²SCAN DFPT permittivity and Born charges with their ground state (60 atoms, 12 k-points, further k-points of its own for the field's response): 42 s on 16 vCPUs (AMD EPYC).", "phonopy, phonon spectrum and thermal properties from given force constants (60 atoms): 25 s on 4 vCPUs (AMD EPYC).", "phonopy, phonon density of states from given force constants (60 atoms): 7 s on 4 vCPUs (AMD EPYC).", "phonopy, phonon dispersion from given force constants (60 atoms): 3 s on 4 vCPUs (AMD EPYC).", "Together these used 74 vCPU-hours."]}}